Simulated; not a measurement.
{"formula": "CdZn4Te4S", "space_group": "Imm2", "property": "vacancy", "of": {"defect": "Cd vacancy", "charge": 0}, "method": {"name": "r²SCAN+rVV10 supercell, relaxed in a fixed cell", "program": "dft", "known_error": "In 25 pure metals the vacancy's energy was 0.3 eV from the measured one on average and up to 1.1 eV off, and five vacancies other than O's in compounds with a gap were 0.2 to 1.1 eV too low; no alloy or metallic compound was checked, and of magnetic compounds only two oxides, whose O vacancies were 0.3 and 0.9 eV too high."}, "notes": ["It is in a supercell of 60 atoms that repeats every 12.7 Å.", "In the compound the chemical potential of Cd is at most its element's, and wherever it is lower, the vacancy costs less by as much.", "This functional tends to spread holes that may really be localised, with a distortion and a deep level, and no starting structure was made to localise a single one.", "Only the neutral defect was calculated, though in a crystal with a gap a charged one may cost less.", "The values leave out spin–orbit coupling.", "The remaining notes are on the crystal's structure and ground state.", "The gap in r²SCAN+rVV10 is typically 20 to 30% too narrow, by our tests.", "With spin–orbit coupling a gap in r²SCAN+rVV10 is usually too narrow, so it needn't be nearer the real one than the gap without."], "values": {"formation_energy_with_its_atom_put_in_its_element_eV": 2.69, "the_same_with_no_atom_moved_eV": 3.14, "element_as": "hcp Cd (space group P6_3/mmc)", "change_of_net_moment_muB": null}, "structure": {"cell": {"a": 4.276, "b": 21.19, "c": 6.039}, "sites": [["Cd", "2a", 0, 0, 0], ["Zn", "4d", 0, 0.2031, 0.0543], ["Zn", "4d", 0, 0.4078, 0.0528], ["Te", "4d", 0, 0.1009, 0.3018], ["Te", "4d", 0, 0.3045, 0.3023], ["S", "2b", 0, 0.5, 0.2638]], "relaxed_in": "r²SCAN+rVV10", "starting_structure": "a calculated one, made by putting other elements into a structure from the Materials Project or the Crystallography Open Database and relaxing it with the learned potential PET-OMat"}, "ground_state": {"method": "r²SCAN+rVV10", "program": "dft", "energy_above_hull_meV_per_atom": 28, "magnetic_order": "none"}, "notes_on_the_results": {"notes": ["Relaxing moves the nearest atoms: 2 S by 0.10 Å inwards; 2 Te by 0.27 Å inwards.", "It has no moment. A state with 0.8 μB lies 0.03 eV lower in this cell. It was set aside, since it lies higher once each has its estimated correction for band filling. That estimate is rough for such a vacancy, so its moment is unsure. The crystal's gap in r²SCAN+rVV10 is 1.54 eV, and the vacancy leaves 2.0 holes in the valence band or near it. Electrons or holes crowd the band of so small a cell, and an estimate of that, 0.21 eV, has been taken off the energy. Even so, the vacancy's energy can lie 0.5 eV from a lone one's.", "A learned potential (PET-OMat) gave DFT its first guess, and found no other low minimum by pushing the atoms around this vacancy. Three further starting structures for DFT had a new bond between two of the vacancy's anions. Those gave no clearly lower form. Also relaxed: the same site from a starting structure with bonded anions, 0.09 eV higher, but 0.12 eV lower without our estimates for crowded bands (its largest move is Te's 0.74 Å and its shortest new contact is Te–Te at 2.82 Å); the same site from a starting structure with bonded anions, 1.21 eV higher (its largest move is S's 1.02 Å and its shortest new contact is S–Te at 2.51 Å); the same site from a starting structure with bonded anions, 1.87 eV higher (its largest move is S's 1.09 Å and its shortest new contact is S–S at 2.14 Å). A hybrid might put the form with bonded anions lowest, since a functional without exact exchange favours holes that are spread out. HSE with 34.5% exact exchange and spin–orbit coupling puts the Te–Te pair of CdTe's Cd vacancy 0.52 eV under the tetrahedral form (Kavanagh et al., arXiv:2103.00984)."]}, "run_times": {"this_property": ["The learned potential PET-OMat, relaxations of a supercell with a vacancy (59 atoms, 1 defect position): 42 s on 16 vCPUs (AMD EPYC).", "r²SCAN+rVV10 relaxation in a fixed cell, 4 runs (8 k-points): from 50 s (59 atoms, spin-polarised, 4 steps) to 76 s (60 atoms, 5 steps) on 16 vCPUs, summing to 4.3 min.", "r²SCAN+rVV10 relaxation in a fixed cell, 2 runs (59 atoms, 8 k-points): 6 s (6 steps) and 6 s (7 steps) on one H100 GPU.", "r²SCAN+rVV10 single point, 5 runs (59 atoms): from 55 s to 2.5 min (both of those: 8 k-points, spin-polarised) on 16 vCPUs, summing to 9.0 min.", "r²SCAN+rVV10 single point, 7 runs: from 22 s (10 atoms, 48 k-points) to 7.5 min (59 atoms, 8 k-points, spin-polarised) on 4 vCPUs, summing to 18 min.", "r²SCAN+rVV10 single point (59 atoms, 12 k-points): 4 s on one H100 GPU.", "Together these used 4.9 vCPU-hours and 16 s of an H100.", "Its runs, timed or not, include those on the perfect crystal, but not any shared ones behind its element's energy."]}}